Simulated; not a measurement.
{"formula": "Cu2GaAlTe4", "space_group": "I-4", "property": "Raman spectrum", "method": {"name": "harmonic modes at Γ, from force constants by displacements in r²SCAN+rVV10, and Born charges and Raman tensors by perturbation theory in r²SCAN, with Placzek's formula for a powder's areas at 532 nm and 300 K, off resonance", "program": "The DFT code, with our own scripts for the modes, their symmetries and their areas", "known_error": "In our tests on 40 insulators, half of 110 measured Raman lines were met within 1.4%, and nine in ten within 7%; the line of largest area was the one that is measured strongest in 8 of 10 crystals (whose spectra we took from memory), and no efficiency was set against a measured one."}, "notes": ["Strongest means of largest area. Widths aren't calculated, and a narrow line may stand taller.", "Stability away from Γ wasn't calculated.", "The values leave out spin–orbit coupling.", "The remaining notes are on the crystal's structure and ground state.", "r²SCAN+rVV10 puts Cu's and Ag's filled d levels too high, so such a compound's gap is typically 0.6 to 1.1 eV too narrow, and can close.", "With spin–orbit coupling a gap in r²SCAN+rVV10 is usually too narrow, so it needn't be nearer the real one than the gap without."], "caution": "Some of these results are doubtful; see the notes after them.", "structure": {"cell": {"a": 6.009, "c": 11.951}, "sites": [["Cu", "2a", 0, 0, 0], ["Cu", "2c", 0, 0.5, 0.25], ["Ga", "2b", 0, 0, 0.5], ["Al", "2d", 0, 0.5, 0.75], ["Te", "8g", 0.2395, 0.2497, 0.1253]], "relaxed_in": "r²SCAN+rVV10", "starting_structure": "a calculated one from the Open Quantum Materials Database"}, "values": {"lines_allowed_by_symmetry": 15, "strongest_line_cm-1": 135, "strongest_line_percent_of_area": 56, "strongest_line_efficiency_1e-9_per_cm_per_sr": 11000, "total_efficiency_1e-9_per_cm_per_sr": 21000, "lines": [{"frequency_cm-1": 59, "symmetry": "E", "area_percent_of_strongest": 6, "kinetic_energy_and_motion": "Te 58%, Cu 35%"}, {"frequency_cm-1": 81, "symmetry": "E", "area_percent_of_strongest": 19, "kinetic_energy_and_motion": "Te 67%"}, {"frequency_cm-1": 135, "symmetry": "A", "area_percent_of_strongest": 100, "kinetic_energy_and_motion": "Te 100%"}, {"frequency_cm-1": 139, "symmetry": "A", "area_percent_of_strongest": 12, "kinetic_energy_and_motion": "Te 100%"}, {"frequency_cm-1": 151, "symmetry": "A", "area_percent_of_strongest": 4, "kinetic_energy_and_motion": "Te 100%"}, {"frequency_cm-1": 164, "symmetry": "B", "area_percent_of_strongest": 5, "kinetic_energy_and_motion": "Cu 66%, Te 29%; stretches Cu–Te"}, {"frequency_cm-1": 173, "symmetry": "E", "area_percent_of_strongest": 8, "kinetic_energy_and_motion": "Cu 56%, Te 44%; stretches Cu–Te"}, {"frequency_cm-1": 177, "symmetry": "B", "area_percent_of_strongest": 10, "kinetic_energy_and_motion": "Cu 55%, Te 45%; stretches Cu–Te"}, {"frequency_cm-1": 307, "symmetry": "B", "area_percent_of_strongest": "<1", "kinetic_energy_and_motion": "Al 87%; stretches Al–Te"}, {"frequency_cm-1": 308, "symmetry": "E", "area_percent_of_strongest": 1, "kinetic_energy_and_motion": "Al 87%; stretches Al–Te"}], "other_lines_cm-1": [77, 86, 151, 203, 204], "optical_modes_by_where_symmetry_allows_them": {"Raman": "3A", "Raman and infrared": "6B + 6E"}, "mean_electronic_permittivity": 9.99}, "ground_state": {"method": "r²SCAN+rVV10", "program": "dft", "energy_above_hull_meV_per_atom": 1, "magnetic_order": "none"}, "notes_on_the_results": {"notes": ["Of the 15 lines, 10 are described in full. What is described has about 92% of the area, and takes in the 8 strongest.", "With a least direct gap of only 1.10 eV in r²SCAN+rVV10, the Raman strengths are rough, and in our test a gap of 1.2 eV gave ZnO the wrong strongest line. They grow fast as a gap narrows, so any error in the gap shows in them, and a laser of 2.33 eV that is near the real gap, or above it, gives other strengths, by resonance.", "Polar modes are given at their transverse frequencies, with only the Raman area that is scattered near those. Their longitudinal and oblique waves scatter at other frequencies, up to 318 cm⁻¹, and are left out of the lines, the total and the shares."]}, "run_times": {"this_property": ["r²SCAN+rVV10 finite-difference Γ-point phonons with their ground state (8 atoms, 5×5×5 k-mesh): 3.0 min on 16 vCPUs (AMD EPYC).", "r²SCAN DFPT permittivity and Born charges with their ground state (8 atoms, 5×5×5 k-mesh, 6×6×6 k-mesh for the field's response in a reduced basis): 3.0 min on 16 vCPUs (Intel Xeon).", "r²SCAN DFPT Raman tensors and χ⁽²⁾ with their ground state (8 atoms, 4×4×4 k-mesh, 640-point k-mesh for the field's response in a reduced basis): 89 min on 16 vCPUs (Intel Xeon).", "Together these used 25 vCPU-hours."]}}